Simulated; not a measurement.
{"formula": "SiC", "space_group": "P6_3mc", "property": "point defect", "of": {"defect": "Zn on C's site", "site": ["C", "2b", "1/3", "2/3", 0.4381]}, "method": {"name": "HSE06 supercell at one k-point, with the atoms relaxed from where r²SCAN left them after a search in PBEsol, and corrected for its size, with r²SCAN's changes of energy in a larger supercell of 184 atoms", "program": "VASP 6.6.1, with our DFT code for the band gap and the permittivities, and pydefect 0.10.1 for the correction", "known_error": "This sort of defect wasn't checked systematically, but donors' levels deeper than 0.1 eV were 0.3 eV from measured ones on average, and anion vacancies' 0.5 eV; those tests had no larger supercell and no relaxation in the hybrid. This method failed a later check on impurities of many sorts, though it would have passed without the cases in Ge. It missed 11 of 52 measured levels, and we allowed at most a fifth. With each missed one put at a band edge, it was off by 17% of the gap on average, and a guess of mid-gap by 24%. That leaves out 54 more, which it hadn't settled or hadn't been run for. Of the 33 in hosts other than Ge it missed 2, and was off by 9%, against that guess's 24%."}, "notes": ["No charge more positive than +4 was calculated, though it may reach one, so a level may be missing. Each charge's spin was chosen at a k-point that splits degenerate levels, and in PBEsol unless another came close there, so a higher one may be the true one. Only the nearest neighbours are listed, so longer bonds may be left out. An element's sites are numbered in the order in which the structure lists them.", "The remaining notes are on the crystal's structure and ground state.", "A crystal with this formula and space group has been made, but this one began from another, predicted structure, and needn't have the same arrangement of atoms.", "The gap in r²SCAN is typically 20 to 30% too narrow, by our tests."], "caution": "Some of these results are doubtful; see the notes after them.", "values": {"host_band_gap_eV": 3.14, "stable_charges": [4, 3, 2, 1, 0, -1, -2], "further_charges_may_be_stable": true, "transition_levels": [{"charges": "+4/+3", "above_valence_band_eV": 0.34, "below_conduction_band_eV": 2.8}, {"charges": "+3/+2", "above_valence_band_eV": 0.59, "below_conduction_band_eV": 2.55}, {"charges": "+2/+1", "above_valence_band_eV": 0.9, "below_conduction_band_eV": 2.24}, {"charges": "+1/0", "above_valence_band_eV": 1.65, "below_conduction_band_eV": 1.49}, {"charges": "0/-1", "above_valence_band_eV": 2.29, "below_conduction_band_eV": 0.85}, {"charges": "-1/-2", "above_valence_band_eV": 2.78, "below_conduction_band_eV": 0.36}], "capture_of_a_carrier": {"charge_before": 0, "captures": "hole", "zero_phonon_line_eV": 1.65, "relaxation_energy_eV": 0.32, "mean_phonon_energy_meV": 81, "huang_rhys_factor": 4.0, "classical_barrier_to_nonradiative_capture_eV": 1.36, "emission_peak_if_radiative_eV": 1.32, "emission_width_at_300_K_eV": 0.4}}, "structure": {"cell": {"a": 3.078, "c": 10.076}, "sites": [["Si", "2a", 0, 0, 0], ["Si", "2b", "1/3", "2/3", 0.2501], ["C", "2a", 0, 0, 0.1874], ["C", "2b", "1/3", "2/3", 0.4381]], "relaxed_in": "r²SCAN", "starting_structure": "a calculated one from the Alexandria database"}, "ground_state": {"method": "r²SCAN", "program": "our DFT code", "energy_above_hull_meV_per_atom": 0, "magnetic_order": "none"}, "notes_on_the_results": {"notes": ["Charges from +4 to −2 were calculated, in a supercell of 96 atoms whose images lie 10.1 Å apart. There, at one mean-value k-point, away from Γ, VASP relaxed 66 defect structures with PBEsol, and then, with r²SCAN, the best at each charge that the defect held. A relaxation stops, often at its first step in the second functional, once it is predicted to gain under 4 meV more in the first or 8 meV in the second, and that gain is counted. One that runs out of steps may have up to 50 meV left. The size correction (after Kumagai and Oba) uses a static permittivity of 9.8 to 10.4 by axis. Each of two sites of C had its own search through the charges. The numbers here are for the site C2, on which the defect costs least in r²SCAN, to within 0.05 eV, at a charge of 0.", "VASP then relaxed the perfect cell and seven of the defect's structures in HSE06, on the same lattice. The perfect cell's atoms hardly moved. The valence-band top is the perfect cell's highest level, moved by r²SCAN's step from its k-point to the true top, and the gap of 3.1 eV is HSE06's by our DFT code.", "With r²SCAN, VASP also relaxed the states that are stable or nearly so in a larger supercell, of 184 atoms whose images lie 13.0 Å apart, and corrected them likewise. That changed their energies by −0.19 eV at +4, −0.17 eV at +3, −0.03 eV at +2, −0.05 eV at +1, −0.03 eV at 0, +0.04 eV at −1 and −0.05 eV at −2. HSE06 wasn't run in that cell, and its energies at those charges are given the same changes. A still larger cell might move a level by up to as much again, either way.", "As the Fermi level rises through the gap, the defect's charge goes from +4 to +3, then +2, then +1, then 0, then −1, then −2. (+4/+3) lies 0.34 eV above the valence-band top and 2.80 eV below the conduction-band bottom. (+3/+2) lies 0.59 eV above the valence-band top and 2.55 eV below the conduction-band bottom. (+2/+1) lies 0.90 eV above the valence-band top and 2.24 eV below the conduction-band bottom. (+1/0) lies 1.65 eV above the valence-band top and 1.49 eV below the conduction-band bottom. (0/−1) lies 2.29 eV above the valence-band top and 0.85 eV below the conduction-band bottom. (−1/−2) lies 2.78 eV above the valence-band top and 0.36 eV below the conduction-band bottom.", "Counting from the valence-band top, the study from r²SCAN's energies, in the same gap, has (+4/+3) at 0.26 eV; (+3/+2) at 0.64 eV; (+2/+1) at 1.00 eV; (+1/0) at 1.73 eV; (0/−1) at 2.38 eV; (−1/−2) at 2.88 eV.", "At a charge of −2, it has 4 Si at 2.11 Å, where C had 4 Si at 1.89 Å. At a charge of −1, with one unpaired electron and 65% of the atoms' spin on one Zn and two Si, it has 4 Si at 2.12 to 2.15 Å, where C had 4 Si at 1.89 Å. At a charge of 0, with two unpaired electrons and 43% of the atoms' spin on one Zn and one Si, it has 4 Si at 2.14 to 2.20 Å, where C had 4 Si at 1.89 Å. At a charge of +1, with three unpaired electrons and 31% of the atoms' spin on one Zn, it has 4 Si at 2.21 Å, where C had 4 Si at 1.89 Å. At a charge of +2, with two unpaired electrons and 44% of the atoms' spin on one Zn and one Si, it has 4 Si at 2.22 to 2.31 Å, where C had 4 Si at 1.89 Å.", "The defect's own relaxation in HSE06 gained 0.01 eV at +4, 0.02 eV at +3, 0.03 eV at +2, 0.01 eV at +1, 0.02 eV at 0, 0.02 eV at −1 and 0.02 eV at −2.", "At a charge of 0 the defect can capture a hole from the valence-band top, which frees 1.65 eV. The atoms then move, by 0.9 amu^½ Å in mass-weighted distance, and give 0.32 eV to phonons, so the emission peaks at 1.32 eV. Of that relaxation, 0.10 eV is the correction for the cell's size, mostly for the ions' polarisation beyond it. The motion and its forces are only those within the cell. By the forces that set off that motion, the phonons' mean energy is 81 meV, and so the Huang–Rhys factor is 4.0. That makes the band 0.38 eV wide at half its height in the cold, and 0.40 eV at 300 K. The two states' parabolas cross 1.4 eV up, which is the classical barrier to capture without light. Any error in HSE06's gap passes into these energies. Stiff modes rule the phonons' mean energy, so the Huang–Rhys factor is a lower bound. In our one test, HSE06 put the emission of C in GaN 0.6 eV too low.", "The levels on the other site are only for information, and are from r²SCAN's energies in the first supercell, counted from HSE06's valence-band top. On C1 it costs 0.06 eV less in mid-gap, and has (+4/+3) at 0.35 eV; (+3/+2) at 0.78 eV; (+2/+1) at 1.01 eV; (+1/0) at 1.79 eV; (0/−1) at 2.32 eV; (−1/−2) at 2.91 eV.", "In r²SCAN another spin lay about as low at a charge of +2, +1 and 0. The hybrid wasn't run with that spin, so such a charge may be more stable than it seems here.", "HSE06 often makes so wide a gap too narrow, by a few tenths of an eV or, in the widest, by over 2 eV, so levels may lie further from one edge or both than is given, and one just inside the true gap may be missed.", "The functionals r²SCAN, HSE06 and DD-RSH-CAM agree that this defect can turn positive (a donor level) or negative (an acceptor level), and that it is stable at a charge of +4, +3, +2, +1, 0, −1 and −2. A level counts here however deep it is, and needn't dope the crystal. Further charges may be stable in each. Of the levels that can be compared, (+4/+3) differs most: r²SCAN, HSE06 and DD-RSH-CAM put it 8%, 11% and 14% of the way up their gaps, and differ by 6% of the gap. These results aren't independent: each hybrid starts from r²SCAN's structures and spins and tries no other charge, and r²SCAN takes HSE06's band edges.", "Across a series of dopants on C's site in this crystal, r²SCAN, HSE06 and DD-RSH-CAM mostly agree on the trend of the levels that all three give as values. Among 26 dopants, 612 pairs of those levels have the same charges and lie at least 5% of the gap apart in some functional, and all three put 551 of these pairs in the same order. That leaves out any level that one of them doesn't settle, on which they may agree less. On whether a dopant can turn positive, negative, both or neither anywhere in the gap, they agree for 20 of the 24 whose stable charges all three give."]}, "run_times": {"this_property": ["Our DFT code, r²SCAN single point (8 atoms, 192 k-points): 10 s on 4 vCPUs (Intel Xeon).", "Our DFT code, HSE06 single point with band energies (8 atoms, 192 k-points, bands at 2 k-points): 10 s on 16 vCPUs (Intel Xeon).", "Our DFT code, r²SCAN single point with band energies (8 atoms, 300 k-points, bands at 4 k-points): 7 s on 4 vCPUs (Intel Xeon).", "Our DFT code, r²SCAN DFPT Γ-point phonons, permittivity and Born charges with their ground state (8 atoms, 192 k-points, further k-points of its own for the field's response): 13 s on 16 vCPUs (Intel Xeon).", "pydefect, finite-size charge corrections, 82 runs: 2 to 4 s each on 4 vCPUs (AMD EPYC), summing to 3.6 min.", "Its runs, timed or not, include those on the perfect crystal, and the semilocal search for the defect's structures."]}}